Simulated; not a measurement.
{"formula": "Ca3In5Br12", "space_group": "P-62m", "property": "plasma frequency and Fermi velocity", "method": {"name": "r²SCAN+rVV10", "program": "The DFT code and BoltzTraP2 26.3.1", "known_error": "In our tests on 28 metals, its plasma frequencies missed the measured ones by 13% in the median and were mostly too high, most of all in the magnets Fe and FeSn, at 1.7 and 2.6 times the measured."}, "notes": ["BoltzTraP2 interpolated the bands from 224 irreducible k-points. The sums over the Fermi surface are at 300 K, without spin–orbit coupling. The plasma frequency is Drude's, unscreened. All electrons are taken to have one mean free path λ, which isn't calculated. Correlations that make electrons heavier are left out."], "caution": "The crystal's structure or ground state is in some doubt; see the notes after the results.", "structure": {"cell": {"a": 13.064, "c": 4.255}, "sites": [["Ca", "3f", 0.3227, 0, 0], ["In", "2d", "1/3", "2/3", 0.5], ["In", "3g", 0.7094, 0, 0.5], ["Br", "3g", 0.1732, 0, 0.5], ["Br", "3g", 0.4689, 0, 0.5], ["Br", "6j", 0.1966, 0.7437, 0]], "relaxed_in": "r²SCAN+rVV10", "starting_structure": "a calculated one from the Alexandria database"}, "values": {"plasma_frequency_eV": 1.26, "rms_fermi_velocity_1e5_m_per_s": 3.34, "resistivity_times_mean_free_path_1e-16_ohm_m2": 106, "lowest_plasma_frequency_eV": 0.72, "highest_plasma_frequency_eV": 1.93, "resistivity_times_mean_free_path_along_best_axis_1e-16_ohm_m2": 47.6, "resistivity_times_mean_free_path_along_worst_axis_1e-16_ohm_m2": 271}, "ground_state": {"method": "r²SCAN+rVV10", "program": "dft", "energy_above_hull_meV_per_atom": 41, "magnetic_order": "none"}, "notes_on_the_results": {"notes": ["The plasma frequency is 0.72 eV in the ab plane and 1.93 along c, with a root mean square of 1.26. On their own k-mesh, these sums have 0.17 states per eV and atom at the Fermi level.", "The resistivity times λ is 271 × 10⁻¹⁶ Ω m² in the ab plane and 47.6 along c, with a harmonic mean of 106.", "The remaining notes are on the crystal's structure and ground state.", "In our runs, under 1% of the halogen-rich crystals that began from a measured structure were metals without moments. So the real crystal may distort, split its valences or take moments, and have a gap, though HSE06 seldom opened one in such a metal's own structure."]}, "run_times": {"this_property": ["r²SCAN+rVV10 single point with band energies, 7 runs (20 atoms, 81 k-points): from 24 s (bands at 24 k-points) to 2.8 min (bands at 320 k-points) on 16 vCPUs (Intel Xeon), summing to 8.2 min.", "BoltzTraP2, band interpolation and Boltzmann transport, 4 runs (20 atoms): from 2 s (3 bands, 24 irreducible k-points) to 6 s (4 bands, 224 irreducible k-points) on 4 vCPUs (Intel Xeon), summing to 15 s.", "Together these used 2.2 vCPU-hours."]}}